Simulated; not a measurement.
{"formula": "C17H10ClF4N3", "space_group": "P-1", "property": "electric field gradients and quadrupole couplings", "method": {"name": "r²SCAN+rVV10", "program": "dft", "known_error": "In our tests on 74 crystals, 83 quadrupole couplings of various elements lay typically 10% from the measured ones, and within 25% four times in five, though small ones can be far off."}, "notes": ["The gradients are for atoms at rest. Vzz is the tensor's principal value of largest size. A coupling is the size of eQVzz/h, for the isotope's tabulated quadrupole moment Q (Stone, IAEA, INDC(NDS)-0833, 2021). A site's number counts its element's sites in the structure's order.", "Our tests had no ²H, and no ¹⁴N in a molecule. Where water or a CH₃, NH₃ or NH₄ group turns, a measured coupling is an average, and can be far smaller.", "The remaining notes are on the crystal's structure and ground state.", "In a crystal of molecules, the gap in r²SCAN+rVV10 was typically 35 to 45% narrower than by G₀W₀ in our tests."], "caution": "Some of these results are doubtful; see the notes after them.", "values": {"sites": {"C1": {"Vzz_1e21_V_per_m2": 3.18, "asymmetry": 0.65}, "C2": {"Vzz_1e21_V_per_m2": 2.37, "asymmetry": 0.03}, "C3": {"Vzz_1e21_V_per_m2": -2.59, "asymmetry": 0.6}, "C4": {"Vzz_1e21_V_per_m2": 2.17, "asymmetry": 0.55}, "C5": {"Vzz_1e21_V_per_m2": -1.86, "asymmetry": 0.45}, "C6": {"Vzz_1e21_V_per_m2": 4.13, "asymmetry": 0.56}, "C7": {"Vzz_1e21_V_per_m2": 3.91, "asymmetry": 0.62}, "C8": {"Vzz_1e21_V_per_m2": -2.35, "asymmetry": 0.58}, "C9": {"Vzz_1e21_V_per_m2": 2.81, "asymmetry": 0.28}, "C10": {"Vzz_1e21_V_per_m2": 1.89, "asymmetry": 0.18}, "C11": {"Vzz_1e21_V_per_m2": 3.21, "asymmetry": 0.61}, "C12": {"Vzz_1e21_V_per_m2": 0.64, "asymmetry": 0.95}, "C13": {"Vzz_1e21_V_per_m2": -0.74, "asymmetry": 0.68}, "C14": {"Vzz_1e21_V_per_m2": 1.98, "asymmetry": 0.19}, "C15": {"Vzz_1e21_V_per_m2": 2.94, "asymmetry": 0.83}, "C16": {"Vzz_1e21_V_per_m2": 2.98, "asymmetry": 0.66}, "C17": {"Vzz_1e21_V_per_m2": -0.89, "asymmetry": 0.91}, "H1": {"Vzz_1e21_V_per_m2": 2.82, "asymmetry": 0.0, "isotope": "2H", "quadrupole_coupling_size_MHz": 0.195, "highest_NQR_line_MHz": 0.146}, "H2": {"Vzz_1e21_V_per_m2": 2.86, "asymmetry": 0.06, "isotope": "2H", "quadrupole_coupling_size_MHz": 0.198, "highest_NQR_line_MHz": 0.151}, "H3": {"Vzz_1e21_V_per_m2": 2.91, "asymmetry": 0.07, "isotope": "2H", "quadrupole_coupling_size_MHz": 0.201, "highest_NQR_line_MHz": 0.154}, "H4": {"Vzz_1e21_V_per_m2": 2.76, "asymmetry": 0.01, "isotope": "2H", "quadrupole_coupling_size_MHz": 0.191, "highest_NQR_line_MHz": 0.143}, "H5": {"Vzz_1e21_V_per_m2": 2.68, "asymmetry": 0.0, "isotope": "2H", "quadrupole_coupling_size_MHz": 0.185, "highest_NQR_line_MHz": 0.139}, "H6": {"Vzz_1e21_V_per_m2": 2.91, "asymmetry": 0.06, "isotope": "2H", "quadrupole_coupling_size_MHz": 0.201, "highest_NQR_line_MHz": 0.154}, "H7": {"Vzz_1e21_V_per_m2": 2.73, "asymmetry": 0.01, "isotope": "2H", "quadrupole_coupling_size_MHz": 0.189, "highest_NQR_line_MHz": 0.142}, "H8": {"Vzz_1e21_V_per_m2": 2.78, "asymmetry": 0.02, "isotope": "2H", "quadrupole_coupling_size_MHz": 0.192, "highest_NQR_line_MHz": 0.145}, "H9": {"Vzz_1e21_V_per_m2": 2.82, "asymmetry": 0.07, "isotope": "2H", "quadrupole_coupling_size_MHz": 0.195, "highest_NQR_line_MHz": 0.149}, "H10": {"Vzz_1e21_V_per_m2": 2.82, "asymmetry": 0.06, "isotope": "2H", "quadrupole_coupling_size_MHz": 0.195, "highest_NQR_line_MHz": 0.149}, "N1": {"Vzz_1e21_V_per_m2": -7.91, "asymmetry": 0.1, "isotope": "14N", "quadrupole_coupling_size_MHz": 3.91, "highest_NQR_line_MHz": 3.03}, "N2": {"Vzz_1e21_V_per_m2": -10.2, "asymmetry": 0.35, "isotope": "14N", "quadrupole_coupling_size_MHz": 5.06, "highest_NQR_line_MHz": 4.23}, "N3": {"Vzz_1e21_V_per_m2": -10.4, "asymmetry": 0.38, "isotope": "14N", "quadrupole_coupling_size_MHz": 5.13, "highest_NQR_line_MHz": 4.34}, "Cl": {"Vzz_1e21_V_per_m2": 34.7, "asymmetry": 0.22, "Vzz_axis": "towards a neighbouring C", "isotope": "35Cl", "quadrupole_coupling_size_MHz": 68.6, "highest_NQR_line_MHz": 34.6}, "F1": {"Vzz_1e21_V_per_m2": 27.4, "asymmetry": 0.18}, "F2": {"Vzz_1e21_V_per_m2": 28.4, "asymmetry": 0.16}, "F3": {"Vzz_1e21_V_per_m2": 28.4, "asymmetry": 0.15}, "F4": {"Vzz_1e21_V_per_m2": 27.4, "asymmetry": 0.18}}}, "structure": {"cell": {"a": 6.679, "b": 8.97, "c": 13.25, "alpha": 70.45, "beta": 79.75, "gamma": 75.9}, "sites": [["C", "2i", 0.004, 0.2172, 0.4674], ["C", "2i", 0.0385, 0.7567, 0.3548], ["C", "2i", 0.0723, 0.7607, 0.8357], ["C", "2i", 0.0724, 0.9267, 0.8099], ["C", "2i", 0.1019, 0.9506, 0.1654], ["C", "2i", 0.1025, 0.8063, 0.4306], ["C", "2i", 0.1316, 0.3186, 0.6096], ["C", "2i", 0.1471, 0.7856, 0.2441], ["C", "2i", 0.2146, 0.9719, 0.0686], ["C", "2i", 0.212, 0.6421, 0.1996], ["C", "2i", 0.2277, 0.3348, 0.506], ["C", "2i", 0.2556, 0.6879, 0.0787], ["C", "2i", 0.3705, 0.8298, 0.052], ["C", "2i", 0.3733, 0.6927, 0.2394], ["C", "2i", 0.4066, 0.7093, 0.7657], ["C", "2i", 0.4113, 0.8719, 0.7371], ["C", "2i", 0.4862, 0.2315, 0.8564], ["H", "2i", 0.1162, 0.7203, 0.0377], ["H", "2i", 0.1489, 0.5354, 0.2439], ["H", "2i", 0.1885, 0.0845, 0.0041], ["H", "2i", 0.3599, 0.5869, 0.0559], ["H", "2i", 0.3554, 0.3249, 0.8714], ["H", "2i", 0.4334, 0.6257, 0.3158], ["H", "2i", 0.4262, 0.1353, 0.8458], ["H", "2i", 0.4544, 0.8561, 0.9717], ["H", "2i", 0.4497, 0.0831, 0.3037], ["H", "2i", 0.4598, 0.3776, 0.2522], ["N", "2i", 0.166, 0.2859, 0.436], ["N", "2i", 0.2348, 0.6546, 0.8153], ["N", "2i", 0.2467, 0.9783, 0.7592], ["Cl", "2i", 0.1505, 0.3167, 0.1052], ["F", "2i", 0.058, 0.8343, 0.6031], ["F", "2i", 0.2069, 0.3713, 0.675], ["F", "2i", 0.2645, 0.8797, 0.4051], ["F", "2i", 0.395, 0.4022, 0.4744]], "relaxed_in": "r²SCAN+rVV10", "starting_structure": "a measured one from the Crystallography Open Database"}, "ground_state": {"method": "r²SCAN+rVV10", "program": "dft", "energy_above_hull_meV_per_atom": 376, "magnetic_order": "none"}, "notes_on_the_results": {"notes": ["By Löwdin's projections, Cl's p orbital along the axis of Vzz holds 1.28 electrons, and the two across it 1.93 each on average. These counts move charge from anions to cations, so they compare only between sites with like neighbours, and to about 0.03 electron. In our tests such counts followed large changes of a gradient, but not always those of about 10%.", "Where the asymmetry is near 1, Vzz's sign and axis say little."]}, "run_times": {"this_property": ["r²SCAN+rVV10 single point with electric field gradients (70 atoms, 64 k-points): 47 s on 16 vCPUs (Intel Xeon).", "r²SCAN+rVV10 single point (70 atoms, 64 k-points): 92 s on 16 vCPUs (Intel Xeon).", "Together these used 37 vCPU-minutes."]}}